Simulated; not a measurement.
{"title": "SiCl₂(g) + H* → SiHCl₂*, at a surface Si atom on H-covered Si(001)-2×1, strained by −1.5% in its plane", "sort": "insertion in a surface bond", "process": "epitaxy on Si from the vapour, or its doping, pretreatment or contamination", "equation": "SiCl₂(g) + H* → SiHCl₂*", "surface": "H-covered Si(001)-2×1, strained by −1.5% in its plane: rows of dimers, eight to a cell. Each dangling bond bears H. The site is a surface Si atom. In the equation, * marks a group on the surface.", "molecules": ["dichlorosilylene"], "series": [{"series": "insertion in a surface bond, as the strain changes (reaction: SiCl₂(g) + H* → SiHCl₂*; crystal: Si; face: (001)-2×1; cover of the other sites: H; at a surface Si atom)", "what_changes": "the strain", "here": "strained by −1.5% in its plane"}, {"series": "insertion in a surface bond, as the reaction changes (crystal: Si; face: (001)-2×1; cover of the other sites: H; strain: strained by −1.5% in its plane; at a surface Si atom)", "what_changes": "the reaction", "here": "SiCl₂(g) + H* → SiHCl₂*"}], "method": {"slab": "The slab has 7 atomic layers, and was built, before its strain, at the bulk's r²SCAN+rVV10 lattice constants. Its lowest two layers are held, as is the underside's ending of H. The top's reconstruction and cover were chosen, and weren't tested against others. For this record DFT relaxed all but the 64 held atoms of the slab's 160 (Si₁₁₂H₄₈), in a periodic cell of 15.14 by 15.14 Å at 90° (2.29 nm²) that is 25 Å high.", "dft": "Plane-wave PAW DFT in our DFT code, with a cutoff of 510 eV (around which the plane waves fade out), the single k-point (0.25, 0.25), Gaussian smearing of 0.02 eV and a dipole correction. Each gas is one molecule in a box, at the same cutoff. Structures were converged on r²SCAN+rVV10's own forces, to 0.03 eV/Å unless a doubt says otherwise, by our optimiser, in which a learned potential only chooses the next point. Each energy is then a single point with a search for lower electronic states, magnetic ones included. The values in HSE06-D3(BJ), rev-vdW-DF2, RPBE and ωB97M-V are such single points on r²SCAN+rVV10's structures, and not those methods' own minima or saddles. RPBE has no dispersion term, so can put a state that dispersion binds, as it does a large adsorbed molecule, far too high.", "search": "Paths were searched with the potential PET-MAD (PET-MAD-S 1.6, learned from r²SCAN without spin), with D3(BJ) added. From 1 choice of reacting atoms it relaxed 112 poses with the bonds half made, tried to climb from 19 of them to saddles, and drove the bonds from 10 other starts, and found 21 paths, repeats included. 3 of the lowest paths were then tried in DFT. The record gives one that runs downhill from the gas if there is one, and otherwise the lowest, preferring those without side reactions. Each saddle has a negative curvature in DFT, and was followed down on both sides. A lower path, or another reaction altogether, may exist. Any barrier between the gas and the path's start wasn't searched for in DFT.", "zero_point_terms": "They are harmonic, from the vibrations of 9 atoms at and around the reacting bonds, with all the others held. Each is for r²SCAN+rVV10's own states, and needn't suit a method whose value is between others.", "warnings": "The optimiser's points go through the program's interface for dynamics, which can warn of a trajectory's energy whenever the search jumps to an unrelated structure. A real change of electronic state at a given structure shows against its single point, and is then listed as a doubt."}, "known_errors": ["This sort of step hasn't been checked against measurements. Where 17 of our saddles' energies from the gas were set against experiments, mostly for small molecules on silicon and metals, r²SCAN+rVV10 was off by 0.38 eV on average (70% of their mean size), and too low in 16. On the same structures the error was 0.30 eV (55%) in rev-vdW-DF2, 0.28 eV (51%) in RPBE.", "In 94 random steps of this kind, a second search with two to four times the tries found a path more than 0.1 eV lower, or one with no barrier, in 6, where barriers averaged 1.0 eV. Six slower ones hadn't ended, and neither search can find a mechanism that wasn't among its routes.", "On our structures, mostly of non-metals, VASP's single points repeated 133 of r²SCAN+rVV10's barriers to 0.008 eV on average (1% of their mean size), and 159 reaction energies to 0.012 eV (1%). A finer k-mesh moved such values by under 0.01 eV on average (under 1%), and by 0.17 eV at most.", "Energies are electronic ones, extrapolated to no smearing, with no zero-point, thermal or entropy terms and no spin–orbit coupling. They hold for this slab and coverage, and the slab's size wasn't varied for this case."], "reacting_bonds": {"site_and_mechanism": "the Si atom enters the Si–H bond", "bonds_to_form": ["Si161–Si11", "Si161–H159"], "bonds_to_break": ["Si11–H159"]}, "outcome": "One saddle was found on the path.", "values": [{"quantity": "barrier", "definition": "The energy of the saddle less that of the path's start.", "eV": {"r²SCAN+rVV10": 0.53, "HSE06-D3(BJ)": 0.71, "rev-vdW-DF2": 0.62, "RPBE": 0.45, "ωB97M-V": 0.77}, "agreement": "The slab's 4 methods with dispersion span 0.24 eV, or 45% of r²SCAN+rVV10's value.", "zero_point_term_to_add_eV": {"r²SCAN+rVV10": -0.02}}, {"quantity": "saddle's energy from the gas", "definition": "The energy of the saddle less that of the reactants apart. It's negative where the saddle lies below the gas's level.", "eV": {"r²SCAN+rVV10": -0.06, "HSE06-D3(BJ)": -0.2, "rev-vdW-DF2": 0.11, "RPBE": 0.78, "ωB97M-V": 0.27}, "agreement": "The slab's 4 methods with dispersion disagree on the sign, and span 0.47 eV. RPBE, without dispersion, has the opposite sign to r²SCAN+rVV10.", "zero_point_term_to_add_eV": {"r²SCAN+rVV10": -0.01}}, {"quantity": "reverse barrier", "definition": "The energy of the saddle less that of the path's end.", "eV": {"r²SCAN+rVV10": 1.95, "HSE06-D3(BJ)": 1.97, "rev-vdW-DF2": 1.82, "RPBE": 1.85, "ωB97M-V": 2.08}, "agreement": "The slab's 4 methods with dispersion span 0.26 eV, or 13% of r²SCAN+rVV10's value.", "zero_point_term_to_add_eV": {"r²SCAN+rVV10": -0.08}}, {"quantity": "largest rise", "definition": "Each method's own largest rise from one state to a later one, between the reactants and the products, among the states that it calculated. In r²SCAN+rVV10 it's from the path's start to the saddle.", "eV": {"r²SCAN+rVV10": 0.53, "HSE06-D3(BJ)": 0.71, "rev-vdW-DF2": 0.62, "RPBE": 0.78, "ωB97M-V": 0.77}, "agreement": "The slab's 4 methods with dispersion span 0.24 eV, or 45% of r²SCAN+rVV10's value.", "zero_point_term_to_add_eV": {"r²SCAN+rVV10": -0.02}}, {"quantity": "adsorption energy", "definition": "The energy of the path's start less that of the reactants apart. It's negative where the gas binds, before it reacts. Only places near the reacting sites were searched.", "eV": {"r²SCAN+rVV10": -0.59, "HSE06-D3(BJ)": -0.91, "rev-vdW-DF2": -0.51, "RPBE": 0.34, "ωB97M-V": -0.5}, "agreement": "The slab's 4 methods with dispersion agree on the sign, and span 0.41 eV, or 69% of r²SCAN+rVV10's value. RPBE, without dispersion, has the opposite sign to r²SCAN+rVV10.", "zero_point_term_to_add_eV": {"r²SCAN+rVV10": 0.02}}, {"quantity": "reaction energy", "definition": "The energy of the path's end less that of the reactants apart. It's negative where the step releases energy. The product is the minimum in which this path ends, and may not be the lowest.", "eV": {"r²SCAN+rVV10": -2.01, "HSE06-D3(BJ)": -2.17, "rev-vdW-DF2": -1.72, "RPBE": -1.07, "ωB97M-V": -1.81}, "agreement": "The slab's 4 methods with dispersion agree on the sign, and span 0.45 eV, or 22% of r²SCAN+rVV10's value. RPBE, without dispersion, has the same sign as r²SCAN+rVV10.", "zero_point_term_to_add_eV": {"r²SCAN+rVV10": 0.07}}], "rate_constants": {"about": "log₁₀ of rates in s⁻¹ over one saddle at one site, by harmonic transition-state theory. Each takes its method's energies, and r²SCAN+rVV10's quantum vibrations of the atoms that the zero-point terms cover, with those under 50 cm⁻¹ raised to that. The spread is that of the methods with dispersion. It isn't the whole error, since tunnelling, other paths, anharmonic motion and the other atoms' entropy are left out. None is given where a barrier is too low for the theory, or from a molecule that the method binds by under 3kT. They haven't been checked against measurements, and aren't rates of growth or etching.", "tables": [{"of": "From the gas over the saddle. It's for a free site and an ideal gas at 1 Torr, and holds while adsorbed molecules mostly desorb again. None is given where they would mostly fill the site.", "rates": [{"celsius": 400, "log10_per_second": {"r²SCAN+rVV10": 1.4, "HSE06-D3(BJ)": 2.4, "rev-vdW-DF2": 0.1, "RPBE": -4.9, "ωB97M-V": -1.1}, "spread_in_decades": 3.5}, {"celsius": 600, "log10_per_second": {"r²SCAN+rVV10": 1.4, "HSE06-D3(BJ)": 2.2, "rev-vdW-DF2": 0.5, "RPBE": -3.4, "ωB97M-V": -0.5}, "spread_in_decades": 2.7}, {"celsius": 800, "log10_per_second": {"r²SCAN+rVV10": 1.5, "HSE06-D3(BJ)": 2.2, "rev-vdW-DF2": 0.8, "RPBE": -2.4, "ωB97M-V": 0.0}, "spread_in_decades": 2.2}, {"celsius": 1000, "log10_per_second": {"r²SCAN+rVV10": 1.6, "HSE06-D3(BJ)": 2.2, "rev-vdW-DF2": 1.0, "RPBE": -1.7, "ωB97M-V": 0.3}, "spread_in_decades": 1.9}]}, {"of": "From the path's start over the saddle. The molecule can desorb instead, so this doesn't rank gases by how readily they react.", "rates": [{"celsius": 400, "log10_per_second": {"r²SCAN+rVV10": 8.6, "HSE06-D3(BJ)": 7.2, "rev-vdW-DF2": 7.9, "RPBE": null, "ωB97M-V": 6.8}, "spread_in_decades": 1.8}, {"celsius": 600, "log10_per_second": {"r²SCAN+rVV10": 9.4, "HSE06-D3(BJ)": 8.4, "rev-vdW-DF2": 8.9, "RPBE": null, "ωB97M-V": 8.1}, "spread_in_decades": 1.3}, {"celsius": 800, "log10_per_second": {"r²SCAN+rVV10": 10.0, "HSE06-D3(BJ)": 9.2, "rev-vdW-DF2": 9.6, "RPBE": null, "ωB97M-V": 8.9}, "spread_in_decades": 1.1}, {"celsius": 1000, "log10_per_second": {"r²SCAN+rVV10": 10.4, "HSE06-D3(BJ)": 9.7, "rev-vdW-DF2": 10.0, "RPBE": null, "ωB97M-V": 9.4}, "spread_in_decades": 1.0}]}, {"of": "Backwards from the path's end over the saddle.", "rates": [{"celsius": 400, "log10_per_second": {"r²SCAN+rVV10": -1.0, "HSE06-D3(BJ)": -1.2, "rev-vdW-DF2": -0.1, "RPBE": -0.3, "ωB97M-V": -2.0}, "spread_in_decades": 1.9}, {"celsius": 600, "log10_per_second": {"r²SCAN+rVV10": 2.2, "HSE06-D3(BJ)": 2.1, "rev-vdW-DF2": 3.0, "RPBE": 2.8, "ωB97M-V": 1.5}, "spread_in_decades": 1.5}, {"celsius": 800, "log10_per_second": {"r²SCAN+rVV10": 4.3, "HSE06-D3(BJ)": 4.2, "rev-vdW-DF2": 4.9, "RPBE": 4.8, "ωB97M-V": 3.7}, "spread_in_decades": 1.2}, {"celsius": 1000, "log10_per_second": {"r²SCAN+rVV10": 5.7, "HSE06-D3(BJ)": 5.6, "rev-vdW-DF2": 6.2, "RPBE": 6.1, "ωB97M-V": 5.2}, "spread_in_decades": 1.0}]}]}, "states": {"about": "All of these are r²SCAN+rVV10's, unless a key names another method. An atom's number is its place in the cell, and a bonded neighbour is any atom within about 1.3 times the sum of the covalent radii, which at a saddle can be a mere contact. Energies count from the surface before the step, with any arriving gas far away. An imaginary wavenumber is from DFT's curvature along a direction that the optimiser's model gave, so its size is a lower limit. Stiff vibrations are the harmonic ones above 1300 cm⁻¹, of the atoms around the reacting bonds alone. Bader's charges are left out where their basins were doubtful, and on a slab with covalent bonds between like atoms, where their signs can mislead. Löwdin's are on another scale, and are too positive by the electrons that their orbitals miss, as their mean shows. A slab's gap and edges are those of the whole thin slab at its k-points, surface states and underside included, so they aren't the material's own. Those points omit Γ, so they can overstate even the slab's gap, and serve only to compare states. Where a molecule has no bound empty level, its LUMO is a state of its box. The dipole is the whole cell's, and is positive where its positive end is on top.", "in_order": [{"state": "the surface before the step", "is": "a minimum", "lengths_Å": {"Si11–H159": 1.49}, "stiff_vibrations_per_cm": [2156, 2163], "bonded_neighbours_Å": {"Si11": "H159 1.49, Si23 2.34, Si27 2.34, Si12 2.40", "H159": "Si11 1.49"}, "loewdin_charges_e": {"Si11": 0.15, "H159": -0.04, "mean of all atoms": 0.04}, "gap_eV": {"r²SCAN+rVV10": 1.93, "HSE06-D3(BJ)": 2.41}, "band_edges_from_the_vacuum_eV": {"r²SCAN+rVV10": {"highest_filled": -5.28, "lowest_empty": -3.35}, "HSE06-D3(BJ)": {"highest_filled": -5.54, "lowest_empty": -3.13}}, "dipole_e_Å": 0.24}, {"state": "the arriving gas", "is": "a molecule of SiCl₂", "bonded_neighbours_Å": {"Si161": "Cl162 2.08, Cl163 2.08"}, "loewdin_charges_e": {"Si161": 0.6, "mean of all atoms": 0.06}, "homo_lumo_gap_eV": {"r²SCAN+rVV10": 3.3, "HSE06-D3(BJ)": 4.12}}, {"state": "the path's start", "is": "a minimum", "energy_eV": -0.59, "lengths_Å": {"Si161–Si11": 2.87, "Si161–H159": 2.23, "Si11–H159": 1.51}, "stiff_vibrations_per_cm": [2042, 2162], "bonded_neighbours_Å": {"Si11": "H159 1.51, Si23 2.34, Si27 2.34, Si12 2.41, Si161 2.87", "H159": "Si11 1.51", "Si161": "Cl162 2.10, Cl163 2.10, Si10 2.87, Si11 2.87"}, "loewdin_charges_e": {"Si11": 0.16, "H159": -0.03, "Si161": 0.53, "mean of all atoms": 0.04}, "gap_eV": {"r²SCAN+rVV10": 1.87, "HSE06-D3(BJ)": 2.34}, "dipole_e_Å": -0.04, "other_bonds_since_the_reactants": "Si10–Si161 formed"}, {"state": "the saddle", "is": "a saddle", "energy_eV": -0.06, "lengths_Å": {"Si161–Si11": 2.34, "Si161–H159": 1.64, "Si11–H159": 1.9}, "angles_deg": {"H159–Si11–Si161": 44, "Si11–H159–Si161": 82}, "imaginary_wavenumber_per_cm": 410, "stiff_vibrations_per_cm": [1555, 2158], "bonded_neighbours_Å": {"Si11": "H159 1.90, Si27 2.33, Si23 2.33, Si161 2.34, Si12 2.45", "H159": "Si161 1.64, Si11 1.90", "Si161": "H159 1.64, Cl162 2.07, Cl163 2.07, Si11 2.34"}, "loewdin_charges_e": {"Si11": 0.19, "H159": -0.03, "Si161": 0.53, "mean of all atoms": 0.04}, "gap_eV": {"r²SCAN+rVV10": 1.65, "HSE06-D3(BJ)": 2.11}, "dipole_e_Å": -0.02}, {"state": "the path's end", "is": "a minimum", "energy_eV": -2.01, "lengths_Å": {"Si161–Si11": 2.35, "Si161–H159": 1.48, "Si11–H159": 3.27}, "stiff_vibrations_per_cm": [2160, 2226], "bonded_neighbours_Å": {"Si11": "Si27 2.34, Si23 2.34, Si161 2.35, Si12 2.41", "H159": "Si161 1.48", "Si161": "H159 1.48, Cl162 2.06, Cl163 2.06, Si11 2.35"}, "loewdin_charges_e": {"Si11": -0.03, "H159": -0.07, "Si161": 0.8, "mean of all atoms": 0.04}, "gap_eV": {"r²SCAN+rVV10": 1.93, "HSE06-D3(BJ)": 2.41}, "dipole_e_Å": 0.14}]}, "structures": {"about": "Positions in Å of the reacting groups and the atoms that hold them, with the vacuum along +z. The slab is periodic in its plane, so two bonded atoms may be printed a cell apart. The minima and saddles are r²SCAN+rVV10's.", "the path's start": "Si10 3.05 7.57 15.06; Si11 8.31 7.57 15.06; Si12 10.72 7.57 15.08; Si23 7.68 5.66 13.87; Si27 7.68 9.48 13.87; H159 7.89 7.57 16.51; Si161 5.68 7.57 16.21; Cl162 5.68 5.93 17.52; Cl163 5.68 9.21 17.52", "the saddle": "Si10 3.09 7.57 15.11; Si11 8.16 7.57 15.00; Si12 10.61 7.57 15.11; Si23 7.66 5.63 13.81; Si27 7.66 9.51 13.81; H159 8.13 7.61 16.90; Si161 6.50 7.58 16.65; Cl162 6.11 5.92 17.82; Cl163 6.06 9.27 17.76", "the path's end": "Si10 3.07 7.57 15.10; Si11 8.26 7.57 15.09; Si12 10.66 7.57 15.10; Si23 7.66 5.66 13.86; Si27 7.67 9.48 13.86; H159 8.23 7.68 18.35; Si161 7.28 7.61 17.22; Cl162 6.12 5.93 17.52; Cl163 6.03 9.23 17.41"}, "run_times": ["relaxations with the learned potential PET-MAD and D3(BJ) (160 atoms): 22 s on 8 vCPUs (AMD EPYC).", "search for the step's paths with the learned potential PET-MAD and D3(BJ) (163 atoms): 1,754 s on 16 vCPUs (AMD EPYC).", "r²SCAN+rVV10 relaxation in our DFT code, with the learned potential PET-MAD choosing the steps, 4 runs (160 to 163 atoms): 54 to 154 s each on 16 vCPUs (AMD EPYC).", "r²SCAN+rVV10 single point in our DFT code, with a search for lower electronic states, 7 runs (160 to 163 atoms): 99 to 531 s each on 16 vCPUs (AMD EPYC, Intel Xeon).", "r²SCAN+rVV10 relaxation of a molecule in our DFT code, with the learned potential PET-MAD choosing the steps (3 atoms): 15 s on 8 vCPUs (AMD EPYC).", "r²SCAN+rVV10 single point of a molecule in our DFT code, with a search for lower electronic states (3 atoms): 24 s on 8 vCPUs (AMD EPYC).", "r²SCAN+rVV10 search for saddles and their ends in our DFT code, with the learned potential PET-MAD choosing the steps (163 atoms): 733 s on 16 vCPUs (AMD EPYC).", "rev-vdW-DF2 single point of a molecule in our DFT code, with a search for lower electronic states (3 atoms): 11 s on 8 vCPUs (AMD EPYC).", "RPBE single point of a molecule in our DFT code, with a search for lower electronic states (3 atoms): 6 s on 8 vCPUs (AMD EPYC).", "HSE06-D3(BJ) single point of a molecule in our DFT code, with a search for lower electronic states (3 atoms): 16 s on 8 vCPUs (AMD EPYC).", "ωB97M-V single point of a molecule in our DFT code, with a search for lower electronic states (3 atoms): 31 s on 8 vCPUs (AMD EPYC).", "rev-vdW-DF2 single point in our DFT code, with a search for lower electronic states (160 atoms): 84 s on 16 vCPUs (AMD EPYC).", "RPBE single point in our DFT code, with a search for lower electronic states (160 atoms): 69 s on 16 vCPUs (AMD EPYC).", "HSE06-D3(BJ) single point in our DFT code, with a search for lower electronic states (160 atoms): 18 s on one H200.", "ωB97M-V single point in our DFT code, with a search for lower electronic states (160 atoms): 59 s on one H200.", "rev-vdW-DF2 single points on 3 structures in our DFT code, with a search for lower electronic states (163 atoms): 293 s on 16 vCPUs (AMD EPYC).", "RPBE single points on 3 structures in our DFT code, with a search for lower electronic states (163 atoms): 128 s on 16 vCPUs (AMD EPYC).", "HSE06-D3(BJ) single points on 3 structures in our DFT code, with a search for lower electronic states (163 atoms): 1,630 s on 16 vCPUs (AMD EPYC).", "a run of our DFT code that needed more memory (163 atoms): 1,045 s on 16 vCPUs (AMD EPYC).", "ωB97M-V single points on 3 structures in our DFT code, with a search for lower electronic states (163 atoms): 196 s on one H100.", "r²SCAN+rVV10 force constants by finite differences in our DFT code, 4 runs (160 to 163 atoms): 314 to 527 s each on 16 vCPUs (AMD EPYC).", "r²SCAN+rVV10 force constants by finite differences in our DFT code (3 atoms): 42 s on 8 vCPUs (AMD EPYC)."]}